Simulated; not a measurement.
{"formula": "CaTa4O11", "space_group": "P6_322", "property": "relaxed structure and ground state", "method": {"name": "PBEsol", "program": "VASP 6.6.1", "in_general": "The crystal is relaxed with density functional theory in VASP, a plane-wave PAW code, using PBEsol, a GGA functional, with spin. DFT starts from a learned potential's guess (PET-MAD or PET-OMat) where that lies near the starting structure, and from the starting structure too where the guess goes far. A few collinear magnetic orders are tried wherever a moment survives, and the relaxation keeps the starting symmetry unless such an order lowers it. All this is at 0 K, for perfectly ordered crystals, without zero-point energy, spin–orbit coupling, a Hubbard U or long-range dispersion forces. VASP gives the energies, forces and stresses, and our own optimiser moves the atoms and the cell, with the stress corrected for the finite cutoff."}, "values": {"volume_Å3_per_atom": 12.82, "density_g_per_cm3": 7.61, "formation_energy_eV_per_atom": -3.022, "band_gap_eV": 3.62, "least_direct_gap_eV": 3.68, "magnetic_order": "none"}, "structure": {"cell": {"a": 6.205, "c": 12.302}, "sites": [["Ca", "2c", "1/3", "2/3", 0.25], ["Ta", "2d", "1/3", "2/3", 0.75], ["Ta", "6g", 0.6392, 0, 0], ["O", "4f", "1/3", "2/3", 0.0349], ["O", "6g", 0.2472, 0, 0], ["O", "12i", 0.0538, 0.4344, 0.6558]], "relaxed_in": "PBEsol", "starting_structure": "a measured one from the Crystallography Open Database", "before_relaxation": {"space_group": "P6_322", "cell": {"a": 6.217, "c": 12.271}, "sites": [["Ca", "2c", "1/3", "2/3", 0.25], ["Ta", "2d", "1/3", "2/3", 0.75], ["Ta", "6g", 0.6411, 0, 0], ["O", "4f", "1/3", "2/3", 0.038], ["O", "6g", 0.25, 0, 0], ["O", "12i", 0.059, 0.43, 0.656]]}}, "measured": ["Measured at an unlisted temperature: a = 6.217 Å and c = 12.271 Å (Isobe et al., Acta Crystallographica B 31, 908, 1975; COD 2106525). The relaxed volume is 0.1% smaller. In the measured cell, the relaxed fractional coordinates put every atom within 0.06 Å of its measured place."], "notes_on_the_results": {"notes": ["Relaxed CaTa₄O₁₁: space group P6_322, 32 atoms in the primitive cell, 12.82 Å³ per atom, 7.61 g/cm³", "Neighbours: Ca has 8 O (6 at 2.45 and 2 at 2.65 Å). Ta1 has 6 O at 1.98 Å [TaO₆ octahedron, angles 81 to 102°]. Ta2 has 7 O (6 at 1.96 to 2.03 and 1 at 2.43 Å) [TaO₇ pentagonal bipyramid]. O1 has 3 Ta at 2.03 Å and 1 Ca at 2.65 Å. O2 has 3 Ta (2 at 1.98 and 1 at 2.43 Å, the nearest two 156° apart). O3 has 2 Ta at 1.96 and 1.98 Å (137° apart) and 1 Ca at 2.45 Å. The shortest Ta–Ta distance is 3.44 Å and Ca–Ta 3.58 Å.", "Formation energy: −3.022 eV per atom, from fcc Ca (space group Fm-3m), bcc Ta (space group Im-3m) and O₂ molecules.", "Magnetism: no moments survive from a start with parallel spins.", "Band gap (PBEsol): 3.62 eV, indirect, from A to a point near k = (0.18, 0.18, 0.21). The least direct gap is 3.68 eV, at a point near k = (0, 0, 0.25). Here k is in the reciprocal axes of the conventional cell."]}, "run_times": {"this_calculation": ["The learned potential PET-MAD, first guess at the structure, which DFT may not use (32 atoms): 18 s on 4 vCPUs (AMD EPYC).", "VASP, PBEsol single point, 2 runs (32 atoms): 2.0 min (75 k-points) and 2.6 min (18 k-points, spin-polarised, light settings) on 32 vCPUs (AMD EPYC).", "The learned potential PET-OMat, finite-difference Hessian to precondition DFT's relaxation (32 atoms): 11 s on 4 vCPUs (Intel Xeon).", "VASP, PBEsol relaxation (32 atoms, 18 k-points, 4 steps): 3.5 min on 32 vCPUs (AMD EPYC).", "VASP, PBEsol single point with band energies (32 atoms, 32 k-points, bands at 86 k-points): 6.8 min on 32 vCPUs (AMD EPYC).", "Together these used 8.0 vCPU-hours."]}}